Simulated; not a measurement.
{"formula": "Ti3IrS6", "space_group": "R-3", "property": "plasma frequency and Fermi velocity", "method": {"name": "r²SCAN", "program": "The DFT code and BoltzTraP2 26.3.1", "known_error": "In our tests on 28 metals, its plasma frequencies missed the measured ones by 13% in the median and were mostly too high, most of all in the magnets Fe and FeSn, at 1.7 and 2.6 times the measured."}, "notes": ["BoltzTraP2 interpolated the bands from 604 irreducible k-points. The sums over the Fermi surface are at 300 K, without spin–orbit coupling. The plasma frequency is Drude's, unscreened. All electrons are taken to have one mean free path λ, which isn't calculated. Correlations that make electrons heavier are left out."], "values": {"plasma_frequency_eV": 2.63, "rms_fermi_velocity_1e5_m_per_s": 3.1, "resistivity_times_mean_free_path_1e-16_ohm_m2": 22.9, "lowest_plasma_frequency_eV": 2.2, "highest_plasma_frequency_eV": 2.82, "resistivity_times_mean_free_path_along_best_axis_1e-16_ohm_m2": 20.1, "resistivity_times_mean_free_path_along_worst_axis_1e-16_ohm_m2": 32.1}, "structure": {"cell": {"a": 5.885, "c": 17.139}, "sites": [["Ti", "3a", 0, 0, 0], ["Ti", "6c", 0, 0, 0.3286], ["Ir", "3b", 0, 0, 0.5], ["S", "18f", 0.0016, 0.3386, 0.2487]], "relaxed_in": "r²SCAN", "starting_structure": "a calculated one from the Alexandria database"}, "ground_state": {"method": "r²SCAN", "program": "dft", "energy_above_hull_meV_per_atom": 20, "magnetic_order": "none"}, "notes_on_the_results": {"notes": ["The plasma frequency is 2.82 eV in the ab plane and 2.20 along c, with a root mean square of 2.63. On their own k-mesh, these sums have 0.47 states per eV and atom at the Fermi level.", "The resistivity times λ is 20.1 × 10⁻¹⁶ Ω m² in the ab plane and 32.1 along c, with a harmonic mean of 22.9."]}, "run_times": {"this_property": ["r²SCAN single point with band energies, 5 runs (10 atoms, 320 k-points): from 6 s (bands at 78 k-points) to 18 s (bands at 320 k-points) on 16 vCPUs (AMD EPYC), summing to 62 s.", "BoltzTraP2, band interpolation and Boltzmann transport, 3 runs (10 atoms, 4 bands): from 4 s (78 irreducible k-points) to 6 s (604 irreducible k-points) on 4 vCPUs (AMD EPYC), summing to 14 s.", "Together these used 17 vCPU-minutes."]}}